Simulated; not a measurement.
{"formula": "InP3O9", "space_group": "Cc", "property": "surface energy and band edges", "of": {"face": "(1 1 -1)", "terminations": ["O, with 2 O at 0.95 Å, PO at 1.08 Å, O at 1.38 Å and P at 2.06 Å beneath it as cut", "O, with O at 1.09 Å, P at 1.24 Å, O at 1.40 Å and In at 1.97 Å beneath it as cut"]}, "method": {"name": "r²SCAN on a slab", "program": "dft"}, "notes": ["The cut isn't flat, but goes round some atoms.", "The cut breaks 6.3 In–O (2.12 to 2.15 Å) and 1.6 P–O (1.60 Å) bonds per nm², for the two new faces together.", "The slab's two sides differ, so its energy and stress are their means, and any pair of numbers is in the order of the terminations.", "The slab is bare and stoichiometric. A learned potential (PET-OMat) chose its cut.", "The remaining notes are on the crystal's structure and ground state.", "The gap in r²SCAN is typically 20 to 30% too narrow, by our tests."], "caution": "Some of these results are doubtful; see the notes after them.", "values": {"mean_surface_energy_J_per_m2": null, "ionisation_energy_eV": null, "electron_affinity_eV": null}, "structure": {"cell": {"a": 13.616, "b": 6.611, "c": 9.703, "beta": 127.56}, "sites": [["In", "4a", 0, 0.2352, 0], ["P", "4a", 0.1447, 0.1045, 0.8289], ["P", "4a", 0.2438, 0.4291, 0.7293], ["P", "4a", 0.355, 0.0835, 0.671], ["O", "4a", 0.0367, 0.1198, 0.831], ["O", "4a", 0.1359, 0.0478, 0.2086], ["O", "4a", 0.1605, 0.4167, 0.0973], ["O", "4a", 0.1685, 0.3211, 0.785], ["O", "4a", 0.2599, 0.2599, 0.6267], ["O", "4a", 0.27, 0.073, 0.0189], ["O", "4a", 0.3661, 0.4944, 0.8902], ["O", "4a", 0.397, 0.0142, 0.3372], ["O", "4a", 0.4523, 0.1621, 0.6598]], "relaxed_in": "r²SCAN", "starting_structure": "a calculated one from the Materials Project", "slab": {"atoms": 78, "thickness_A": 16.3, "surface_cell": {"a": 7.57, "b": 8.42, "gamma": 85.6}}}, "ground_state": {"method": "r²SCAN", "program": "dft", "energy_above_hull_meV_per_atom": 0, "magnetic_order": "none"}, "notes_on_the_results": {"notes": ["As cut, the slab has an electric field inside, from a polar cut or from charge that passes between its sides, and it wasn't relaxed. Another termination of this face needn't have one. Such a field tilts a slab's levels, and makes its energy depend on its thickness. So its figures are unreliable, and none is given as a value."], "on_the_method": {"known_error": "None applies, since it gives no value."}}, "run_times": {"this_property": ["The learned potential PET-OMat, first guess at the structure, which DFT may not use (26 atoms): 17 s on 4 vCPUs (AMD EPYC).", "The learned potential PET-OMat, screening and relaxations of candidate slabs, 7 runs: from 2.4 min (at most 128 atoms, 1 face) to 16 min (at most 128 atoms, 12 faces) on 16 vCPUs, summing to 44 min.", "r²SCAN single point, 25 runs: from 24 s (26 atoms, 120 k-points) to 8.1 min (130 atoms, 35 k-points, cell with vacuum) on 16 vCPUs, summing to 66 min.", "r²SCAN single point, 6 runs (26 atoms): from 40 s (45 k-points) to 53 s (48 k-points) on 4 vCPUs (AMD EPYC), summing to 4.6 min.", "r²SCAN single point (156 atoms, 40 k-points, cell with vacuum): 9.3 min on 32 vCPUs (AMD EPYC).", "r²SCAN relaxation in a fixed cell, 3 runs (cell with vacuum): from 82 s (78 atoms, 4 k-points, 13 steps) to 6.6 min (130 atoms, 15 k-points, 5 steps) on 16 vCPUs (AMD EPYC), summing to 11 min.", "r²SCAN single point with band energies (130 atoms, 35 k-points, bands at 17 k-points, cell with vacuum): 9.8 min on 16 vCPUs (AMD EPYC).", "r²SCAN single point with band energies, 2 runs (26 atoms, bands at 1 k-point): 19 s (30 k-points) and 21 s (18 k-points) on 4 vCPUs (AMD EPYC).", "HSE06 single point with band energies (26 atoms, 18 k-points, bands at 2 k-points): 32 s on 16 vCPUs (AMD EPYC).", "HSE06 single point (78 atoms, 6 k-points, cell with vacuum): 1.8 h on 16 vCPUs (Intel Xeon).", "Together these used 69 vCPU-hours.", "These runs were for 7 cuts of its faces together."]}}